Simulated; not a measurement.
{"formula": "Rb2PmSmTe4", "space_group": "P2/m", "property": "orbital make-up of the electronic states", "method": {"name": "r²SCAN+rVV10, with Löwdin's projections of the states", "program": "our DFT code", "known_error": "In our tests on 61 crystals, our DFT code and VASP agreed within 0.05 eV on a centre and 1 point on a share nine times in ten, but another choice of orbitals often changes a share by 10 to 60% of itself, and typically moves a centre by 0.1 eV, or by 0.3 for an early metal's d and 0.7 for a metal's p."}, "notes": ["Our DFT code projects the states on free atoms' orbitals, made orthogonal by Löwdin's method, and our own script averages over energy, so counts and shares are approximate.", "A shell's centre is the mean energy of the middle 80% of its filled states, over all its element's atoms, and its marks are the means around their 10% and 90% points. Its count includes its share of the bonds, so a formally empty shell has one too.", "Energies are from the valence-band top, and states are counted down to −17 eV. A shell may have gaps between its marks, so its centre is a mean and needn't be a level. Weight in a distant band can pull a mark far out, and the centre too.", "The shares of the highest filled and the lowest empty state are means over any states that are degenerate with them. Those within 0.3 eV can differ, since a flatter band nearby can outweigh that state.", "The rest of the states lies in shells that aren't named, such as most elements' outer s, or in no orbital, as between the atoms. Most metals' empty p shells aren't projected on, so their neighbours' counts and shares take in part of that weight.", "The d shells of Pm and Sm are wide enough to take in part of the neighbours' states, so their weight in the filled states can be too high.", "These states are calculated without spin–orbit coupling, which would split Rb 4p and Te 5p.", "The remaining notes are on the crystal's structure and ground state.", "Pm and Sm are calculated as trivalent, with their 4f electrons held in the core, so those moments and levels are left out. Their PAW files are pslibrary's, regenerated with an added f projector that was set by agreement with VASP.", "Sm's empty 4f level may really lie below the conduction band, and narrow the gap.", "The gap in r²SCAN+rVV10 is typically 20 to 30% too narrow, by our tests.", "With spin–orbit coupling a gap in r²SCAN+rVV10 is usually too narrow, so it needn't be nearer the real one than the gap without.", "The ground state's values with spin–orbit coupling are our DFT code's without it, plus the changes that VASP finds in r²SCAN, since our DFT code can't add it with our PAW files that hold 4f electrons in the core."], "caution": "The crystal's structure or ground state is in some doubt; see the notes after the results.", "values": {"filled_shells": {"Rb 4p": {"electrons_per_atom": 6.0, "centre_eV": -11.06, "lower_mark_eV": -11.2, "upper_mark_eV": -10.6}, "Pm 5d": {"electrons_per_atom": 1.8, "centre_eV": null, "lower_mark_eV": null, "upper_mark_eV": -1.1}, "Sm 5d": {"electrons_per_atom": 1.8, "centre_eV": null, "lower_mark_eV": null, "upper_mark_eV": -1.1}, "Te 5s": {"electrons_per_atom": 1.7, "centre_eV": -9.93, "lower_mark_eV": -10.7, "upper_mark_eV": -9.7}, "Te 5p": {"electrons_per_atom": 4.8, "centre_eV": -1.56, "lower_mark_eV": -2.6, "upper_mark_eV": -0.6}}, "shares_within_0.3_eV_of_the_valence_band_top_percent": {"Te 5p": 94, "Pm 5d": 2, "Sm 5d": 2, "the rest": 2}, "shares_within_0.3_eV_of_the_conduction_band_bottom_percent": {"Pm 5d": 40, "Sm 5d": 38, "Te 5p": 8, "the rest": 15}, "shares_of_the_highest_filled_state_percent": {"Te 5p": 99, "the rest": 1}, "shares_of_the_lowest_empty_state_percent": {"Sm 5d": 42, "Pm 5d": 36, "Te 5p": 6, "the rest": 16}}, "structure": {"cell": {"a": 7.911, "b": 4.567, "c": 8.849, "beta": 107.34}, "sites": [["Rb", "1a", 0, 0, 0], ["Rb", "1e", 0.5, 0.5, 0], ["Pm", "1f", 0, 0.5, 0.5], ["Sm", "1g", 0.5, 0, 0.5], ["Te", "2m", 0.2368, 0, 0.7066], ["Te", "2n", 0.266, 0.5, 0.2941]], "relaxed_in": "r²SCAN+rVV10", "starting_structure": "a calculated one from the Alexandria database"}, "ground_state": {"method": "r²SCAN+rVV10", "program": "our DFT code", "energy_above_hull_meV_per_atom": 0, "magnetic_order_without_4f_moments": "none"}, "notes_on_the_results": {"notes": ["Part of Pm 5d lies far down, among the s bands, which pull its lower mark down to −8.0 eV, and can pull its centre too, which comes out at −2.22 eV, so neither is given as a value.", "Part of Sm 5d lies far down, among the s bands, which pull its lower mark down to −8.1 eV, and can pull its centre too, which comes out at −2.23 eV, so neither is given as a value.", "The highest energy at which Rb 4p holds most of the states is −10.91 eV, and the next band begins 0.30 eV above that.", "The remaining notes are on the crystal's structure and ground state.", "The ground state's band edges weren't searched for again with spin–orbit coupling, so its gap with that may be too wide."]}, "run_times": {"this_property": ["Our DFT code, r²SCAN+rVV10 single point with density of states (8 atoms, 72 k-points, 672-point k-mesh for the density of states): 32 s on 16 vCPUs (Intel Xeon)."]}}